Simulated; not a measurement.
{"formula": "CdGa4As4Se", "space_group": "R3m", "property": "point defect", "of": {"defect": "Mg on Ga's site", "site": ["Ga", "3a", 0, 0, 0.1964]}, "method": {"name": "HSE06 supercell at one k-point, with the atoms held where r²SCAN left them after a search in PBEsol, and corrected for its size", "program": "VASP 6.6.1, with our DFT code for the band gap and the permittivities, and pydefect 0.10.1 for the correction"}, "notes": ["Only the nearest neighbours are listed, so longer bonds may be left out.", "A shallow level's depth isn't the hybrid's own, since the model takes its mass and permittivity from the study in r²SCAN."], "caution": "Some of these results are doubtful; see the notes after them.", "structure": {"cell": {"a": 4.042, "c": 50.452}, "sites": [["Cd", "3a", 0, 0, 0], ["Ga", "3a", 0, 0, 0.1964], ["Ga", "3a", 0, 0, 0.4004], ["Ga", "3a", 0, 0, 0.5941], ["Ga", "3a", 0, 0, 0.7984], ["As", "3a", 0, 0, 0.0513], ["As", "3a", 0, 0, 0.2453], ["As", "3a", 0, 0, 0.4493], ["As", "3a", 0, 0, 0.8473], ["Se", "3a", 0, 0, 0.6422]], "relaxed_in": "r²SCAN", "starting_structure": "a calculated one from the Materials Project"}, "values": {"host_band_gap_eV": 1.11, "stable_charges": [0, -1], "transition_levels": [{"charges": "0/-1", "above_valence_band_eV": 0.04, "below_conduction_band_eV": 1.07, "kind": "shallow acceptor"}]}, "ground_state": {"method": "r²SCAN", "program": "our DFT code", "energy_above_hull_meV_per_atom": 24, "magnetic_order": "none"}, "notes_on_the_results": {"notes": ["Charges from +1 to −1 were calculated, in a supercell of 70 atoms whose images lie 10.7 Å apart. There, at one mean-value k-point, away from Γ, VASP relaxed ten defect structures with PBEsol, and then, with r²SCAN, the best at each charge that the defect held. A relaxation stops, often at its first step in the second functional, once it is predicted to gain under 4 meV more in the first or 8 meV in the second, and that gain is counted. One that runs out of steps may have up to 50 meV left. The size correction (after Kumagai and Oba) uses a static permittivity of 13.3 to 13.4 by axis. Of three sites it is on the one that is lowest at a charge of −1, by 0.14 and 0.25 eV in PBEsol. Its other charges were started only there, and on another site its levels may differ. Of the four sites that Ga has, only three were calculated.", "VASP then ran HSE06 on two of the defect's structures and on the perfect cell, with the atoms held. Those are the states that were stable in r²SCAN or might become so, and the hybrid hasn't tested any other charge. The valence-band top is the perfect cell's highest level, moved by r²SCAN's step from its k-point to the true top, and the gap of 1.1 eV is HSE06's by our DFT code.", "As the Fermi level rises through the gap, the defect's charge goes from 0 to −1. (0/−1) is shallow: no deeper state of its hole was found, and a hydrogen-like model with a calculated band mass of 0.47 free-electron masses binds it by roughly 0.036 eV. No positive state was found to be stable in the gap.", "Counting from the valence-band top, the study from r²SCAN's energies, in the same gap, has (0/−1) shallow, about 0.036 eV from the valence-band top by a hydrogen-like model.", "At a charge of −1, it has 4 As at 2.54 Å, where Ga had 4 As at 2.47 Å.", "In HSE06 some of the charge is in a band at a charge of 0, so that state is left out.", "These further numbers aren't settled. A state at a charge of 0 isn't counted, since some of the charge is in a band. If it is counted, then by HSE06's own states, at 0 and −1, (0/−1) lies 0.08 eV above the valence-band top. The energy of so spread a hole depends on the cell. At its one k-point, the perfect crystal's highest filled level lies 0.19 eV below the valence-band top, and the hole gains up to 0.08 eV by exchange with itself.", "The remaining notes are on the crystal's structure and ground state.", "At its size, the gap in r²SCAN is typically 20 to 40% too narrow, by our tests, and can be under half the real one."], "on_the_method": {"known_error": "Only two deep acceptors' levels were checked, which were 0.06 and 0.13 eV deeper than measured."}}, "run_times": {"this_property": ["Our DFT code, r²SCAN single point (10 atoms, 49 k-points): 10 s on 4 vCPUs (AMD EPYC).", "Our DFT code, HSE06 single point with band energies (10 atoms, 100 k-points, bands at 1 k-point): 60 min on 16 vCPUs (AMD EPYC).", "Our DFT code, r²SCAN single point with band energies (10 atoms, 100 k-points, bands at 4 k-points): 12 s on 4 vCPUs (AMD EPYC).", "Our DFT code, r²SCAN DFPT Γ-point phonons, permittivity and Born charges with their ground state (10 atoms, 196 k-points, further k-points of its own for the field's response): 2.5 min on 16 vCPUs (AMD EPYC).", "pydefect, finite-size charge corrections, 10 runs: 2 to 3 s each on 4 vCPUs (AMD EPYC), summing to 21 s.", "Its runs, timed or not, include those on the perfect crystal, and the semilocal search for the defect's structures."]}}